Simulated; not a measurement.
{"formula": "Li6NClF2", "space_group": "C2/m", "property": "effective masses", "method": {"name": "r²SCAN without spin–orbit coupling or phonons, as the bare bands' conductivity masses, averaged over each edge's carriers at 300 K", "program": "The DFT code and BoltzTraP2 26.3.1", "known_error": "We have no test on bands as narrow as its holes', whose masses depend strongly on the functional, and whose real carriers often hop as small polarons, while in our tests the electrons' masses of 12 semiconductors were 8% off HSE06's."}, "notes": ["A carrier's mass is the harmonic mean over directions.", "The distance to the next band is the least at one k-point, among the states within 0.1 eV of the edge.", "The remaining notes are on the crystal's structure and ground state.", "The gap in r²SCAN is typically 20 to 30% too narrow, by our tests."], "structure": {"cell": {"a": 10.295, "b": 5.175, "c": 5.373, "beta": 117.03}, "sites": [["Li", "4i", 0.1271, 0, 0.8283], ["Li", "8j", 0.1197, 0.2374, 0.2883], ["N", "2a", 0, 0, 0], ["Cl", "2d", 0, 0.5, 0.5], ["F", "4i", 0.2345, 0, 0.6311]], "relaxed_in": "r²SCAN", "starting_structure": "a calculated one from the Alexandria database"}, "values": {"electron_mass_mₑ": 0.54, "electron_masses_by_direction_mₑ": {"normal to the bc plane": 0.41, "along b": 0.58, "along c": 0.73}, "electron_density_of_states_mass_mₑ": 0.55, "effective_density_of_conduction_states_at_300_K_per_cm3": 1e+19, "conduction_bottom_at": "Γ", "distance_to_the_next_conduction_band_eV": 1.66, "hole_mass_mₑ": 3.5, "hole_masses_by_direction_mₑ": {"along b": 1.6, "at 11° from c": 5.1, "at 11° from the normal to the bc plane": 22}, "hole_density_of_states_mass_mₑ": 4.7, "effective_density_of_valence_states_at_300_K_per_cm3": 2.5e+20, "valence_top_at": "Γ", "distance_to_the_next_valence_band_eV": 0.06}, "ground_state": {"method": "r²SCAN", "program": "dft", "energy_above_hull_meV_per_atom": 78, "magnetic_order": "none"}, "run_times": {"this_property": ["r²SCAN single point with band energies (10 atoms, 72 k-points, bands at 121 k-points): 11 s on 4 vCPUs (Intel Xeon).", "r²SCAN single point with band energies, 4 runs (10 atoms, 72 k-points): from 5 s (bands at 320 k-points) to 9 s (bands at 254 k-points) on 16 vCPUs (Intel Xeon), summing to 30 s.", "BoltzTraP2, band interpolation and Boltzmann transport (10 atoms, 4 bands, 632 irreducible k-points): 9 s on 4 vCPUs (AMD EPYC).", "Together these used 9.3 vCPU-minutes."]}}